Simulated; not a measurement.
{"formula": "C12H22CoN4O6", "space_group": "P-1", "property": "Bader charges", "method": {"name": "r²SCAN+rVV10, with Bader's analysis of the density", "program": "our DFT code", "known_error": "In our tests on over 100 crystals, our DFT code's and VASP's mean charges of an element differed by 0.01 e in the median, and by about 0.3 e at most, in perchlorates, where our DFT code's match a calculation with all the electrons."}, "notes": ["Sites are numbered by element in the order of the structure's list, and are given only where an element's atoms differ by 0.05 e or more.", "A Bader charge is not an oxidation state: in a salt it's usually smaller, and in an alloy it also counts how the atoms share the space.", "Our own script averages the atoms' charges, and gives any maximum of the density on a bond between two like atoms of a non-metal or metalloid to those atoms.", "The remaining notes are on the crystal's structure and ground state.", "Without a U, the gap in r²SCAN+rVV10 of a compound with moments on an open d shell can be several times too narrow.", "r²SCAN+rVV10 can choose the wrong magnetic order, or give one to a crystal that really has none."], "caution": "The crystal's structure or ground state is in some doubt; see the notes after the results.", "structure": {"cell": {"a": 5.516, "b": 8.53, "c": 8.716, "alpha": 76.05, "beta": 76.81, "gamma": 72.55}, "sites": [["N", "2i", 0.2407, 0.793, 0.902], ["N", "2i", 0.4445, 0.3867, 0.2203], ["H", "2i", 0.035, 0.3511, 0.0376], ["H", "2i", 0.0874, 0.5649, 0.2339], ["H", "2i", 0.0944, 0.3648, 0.3617], ["H", "2i", 0.203, 0.8124, 0.5788], ["H", "2i", 0.2159, 0.1559, 0.7624], ["H", "2i", 0.2308, 0.5063, 0.4087], ["H", "2i", 0.3964, 0.9348, 0.4397], ["H", "2i", 0.3649, 0.419, 0.8126], ["H", "2i", 0.4496, 0.1086, 0.859], ["H", "2i", 0.3928, 0.1539, 0.2005], ["H", "2i", 0.4619, 0.7212, 0.4374], ["Co", "1a", 0, 0, 0], ["C", "2i", 0.1277, 0.868, 0.3375], ["C", "2i", 0.1578, 0.6552, 0.9062], ["C", "2i", 0.1982, 0.4604, 0.3107], ["C", "2i", 0.306, 0.8332, 0.4565], ["C", "2i", 0.3522, 0.5421, 0.8314], ["C", "2i", 0.4816, 0.7639, 0.8244], ["O", "2i", 0.0862, 0.1648, 0.6145], ["O", "2i", 0.2108, 0.9256, 0.1912], ["O", "2i", 0.2605, 0.1476, 0.8703]], "relaxed_in": "r²SCAN+rVV10", "starting_structure": "a measured one from the Crystallography Open Database"}, "values": {"mean_charges_e": {"N": -1.33, "H": 0.18, "Co": 1.41, "C": 0.64, "O": -1.28}, "charges_of_unlike_sites_e": {"H1": 0.1, "H2": 0.07, "H3": 0.09, "H4": 0.04, "H5": 0.64, "H6": 0.04, "H7": 0.06, "H8": 0.12, "H9": 0.63, "H10": 0.14, "H11": 0.02, "C1": 1.7, "C2": 0.43, "C3": 0.33, "C4": -0.04, "C5": 0.35, "C6": 1.05}, "mean_basin_volumes_Å3": {"N": 12.0, "H": 5.2, "Co": 9.4, "C": 8.8, "O": 15.8}}, "ground_state": {"method": "r²SCAN+rVV10", "program": "our DFT code", "energy_above_hull_meV_per_atom": 132, "magnetic_order": "ferromagnetic", "kind_of_order_is_decided_in_this_method": false}, "notes_on_the_results": {"notes": ["The remaining notes are on the crystal's structure and ground state.", "Its volume ends 6% smaller than in the measured structure from which it began. The calculation leaves out thermal and zero-point expansion.", "The magnetic order is undecided, since the lowest states are too close to rank with confidence."]}, "run_times": {"this_property": ["Our DFT code, r²SCAN+rVV10 single point with Bader charges (45 atoms, 120 k-points, spin-polarised): 76 s on 16 vCPUs (Intel Xeon)."]}}